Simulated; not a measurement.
{"formula": "CrO(SeO4)", "space_group": "P-1", "property": "refractive index and optical absorption", "method": {"name": "r²SCAN by independent particles, moved to HSE06's gap, without excitons, local fields, phonons or spin–orbit coupling", "program": "dft", "known_error": "We have no test on magnets, and in our tests on 54 other crystals with direct gaps over 1.2 eV, it missed the refractive index measured below the gap by 3% on average."}, "notes": ["HSE06 can hold up moments and open a false gap in a compound that is really a metal, as many with one d electron or a mixed valence are.", "The onsets share the error of HSE06's gap. In our tests on 44 magnetic insulators of 3d metals, HSE06 missed the measured gap, mostly an edge of absorption, by 0.7 eV on average, and was usually too wide.", "The remaining notes are on the crystal's structure and ground state.", "r²SCAN can choose the wrong magnetic order, or give one to a crystal that really has none."], "caution": "Some of these results are doubtful; see the notes after them.", "structure": {"cell": {"a": 5.242, "b": 5.265, "c": 7.008, "alpha": 109.67, "beta": 109.46, "gamma": 91.14}, "sites": [["Cr", "1a", 0, 0, 0], ["Cr", "1b", 0, 0, 0.5], ["Se", "2i", 0.3788, 0.6244, 0.2512], ["O", "2i", 0.0442, 0.9585, 0.7419], ["O", "2i", 0.2507, 0.7336, 0.0482], ["O", "2i", 0.2748, 0.7575, 0.4583], ["O", "2i", 0.2855, 0.3237, 0.6558], ["O", "2i", 0.3174, 0.2908, 0.1579]], "relaxed_in": "r²SCAN", "starting_structure": "a calculated one from the Alexandria database"}, "values": {"refractive_index_at_long_wavelengths": 3.02, "electronic_permittivity": 11.0, "refractive_index_at_589_nm": 1.54, "refractive_index_at_589_nm_by_polarisation": {"along c": 0.3, "nearly perpendicular to the ac plane": 2.15, "at 20° from a": 2.16}, "birefringence_at_long_wavelengths": 2.95, "birefringence_at_589_nm": 1.852, "abbe_number": null, "onset_of_direct_absorption_at_1_per_μm_eV": 1.08, "onset_above_band_gap_eV": 0.01, "onset_of_direct_absorption_at_10_per_μm_eV": 1.17, "direct_absorption_at_589_nm_per_μm": 20, "efficiency_of_an_ideal_solar_cell_0.5_μm_thick_by_direct_absorption_percent": 32.0}, "ground_state": {"method": "r²SCAN", "program": "dft", "energy_above_hull_meV_per_atom": 55, "magnetic_order": "antiferromagnetic", "kind_of_order_is_decided_in_this_method": false}, "notes_on_the_results": {"notes": ["Every transition is moved up by 0.68 eV, which makes the least direct gap 1.08 eV, as in HSE06. That is also its band gap, to within 0.02 eV.", "The transition across r²SCAN's least direct gap is weak: its Kane energy 2|p|²/m is 0.16 eV, as a mean over polarisations. The first transition at that point whose mean Kane energy is 1 eV or more lies 0.12 eV higher. But absorption is strong just above that gap, so the transition across the least direct gap doesn't describe the edge.", "Some polarisation reaches 1 per μm at 1.08 eV, and at 2.49 eV all of them do, a spread of 1.41 eV. The first polarisation lies along c and the last at 49° from b, 66° apart.", "Up to 8 eV, the mean ε₂, smoothed, has peaks of 38 at 1.2 eV, 5.7 at 4.7 eV and 4.5 at 5.9 eV.", "Light of 589 nm lies above the direct gap, so the index there is the real part of a complex one, which we haven't tested and which can change fast with the wavelength. The mean index doesn't rise from 656 nm to 486, where it is 1.57 and 1.52, so it has no Abbe number.", "The mean indices, the absorption, its onsets and the efficiency are from n and k averaged over the three principal polarisations, whose permittivities are the eigenvalues of the complex tensor. The electronic permittivity is the mean of those eigenvalues in the static limit, and so needn't be the mean index squared. At 589 nm the three polarisations have indices of 0.30, 2.15 and 2.15, and coefficients 4πk/λ of 59, 0.27 and 0.19 per μm. The onsets that are given for single polarisations are for linear ones, which needn't be these. Where the polarisations differ much, a real film or powder can be far from their mean, depending on its grains' size and orientation. For the first polarisation, ε₁ is negative, and a flat face would reflect 87% of the light, so the coefficient says how fast light dies away inside the crystal, and not how much of a beam is absorbed. Strong transitions at lower photon energies push at least one polarisation's ε₁ near or below zero there. Local fields and those transitions' lifetimes would move and weaken that resonance, so the values at this wavelength are only rough.", "Sunlight (AM1.5G) offers 44.7 mA/cm² above the band gap of 1.07 eV, of which a film 500 nm thick on a mirror, with no reflection at its front, absorbs 44.4. With only the radiative loss of a perfect absorber with that gap, a film's efficiency would be 32.0%. That is as uncertain as the absorption near the edge.", "The shift exceeds the gap that it corrects, so the strength of the absorption near the edge is uncertain. Where that absorption is strong, the index is uncertain too, even at long wavelengths. In a magnet one shift for all transitions is crude, and those within an ion's own shell, which colour many such crystals, are missing.", "The remaining notes are on the crystal's structure and ground state.", "The magnetic order is undecided, since the lowest states are too close to rank with confidence.", "Without a U, the gap in r²SCAN of a compound with moments on an open d shell can be several times too narrow."]}, "run_times": {"this_property": ["HSE06 single point with band energies (28 atoms, 3×3×3 k-mesh, bands at 8 k-points, spin-polarised): 2.0 min on 16 vCPUs (AMD EPYC).", "r²SCAN single point with independent-particle optics, 2 runs (28 atoms, 120 k-points, spin-polarised): 92 s (1 k-point for the optics, 52 empty bands) and 3.4 h (97 empty bands) on 16 vCPUs (AMD EPYC).", "Together these used 56 vCPU-hours."]}}